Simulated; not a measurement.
{"formula": "Ta2NbSe4S2", "space_group": "P3m1", "property": "orbital make-up of the electronic states", "method": {"name": "r²SCAN+rVV10, with Löwdin's projections of the states", "program": "our DFT code", "known_error": "In our tests on 61 crystals, our DFT code and VASP agreed within 0.05 eV on a centre and 1 point on a share nine times in ten, but another choice of orbitals often changes a share by 10 to 60% of itself, and typically moves a centre by 0.1 eV, or by 0.3 for an early metal's d and 0.7 for a metal's p."}, "notes": ["Our DFT code projects the states on free atoms' orbitals, made orthogonal by Löwdin's method, and our own script averages over energy, so counts and shares are approximate.", "A shell's centre is the mean energy of the middle 80% of its filled states, over all its element's atoms, and its marks are the means around their 10% and 90% points. Its count includes its share of the bonds, so a formally empty shell has one too.", "Energies are from the Fermi level, and states are counted down to −17 eV. A shell may have gaps between its marks, so its centre is a mean and needn't be a level. Weight in a distant band can pull a mark far out, and the centre too.", "Densities of states are of both spins, and are converged to about 5%, except beside narrow peaks and in dips. Those at the Fermi level are averaged over about 0.1 eV, so beside a steep edge they take in its tail.", "The rest of the states lies in shells that aren't named, such as most elements' outer s, or in no orbital, as between the atoms. Most metals' empty p shells aren't projected on, so their neighbours' counts and shares take in part of that weight.", "These states are calculated without spin–orbit coupling, which would split Se 4p and Ta 5d.", "The remaining notes are on the crystal's structure and ground state.", "The magnetic orders were compared without spin–orbit coupling, which is strong on Ta, and can change which is lowest.", "r²SCAN+rVV10 can give a metal moments that are too large, or that the real one lacks, and can choose the wrong order."], "caution": "The crystal's structure or ground state is in some doubt; see the notes after the results.", "values": {"filled_shells": {"Ta 5d": {"electrons_per_atom": 3.9, "centre_eV": null, "lower_mark_eV": null, "upper_mark_eV": -0.6}, "Nb 4d": {"electrons_per_atom": 3.9, "centre_eV": null, "lower_mark_eV": null, "upper_mark_eV": -0.6}, "Se 4p": {"electrons_per_atom": 4.3, "centre_eV": -3.12, "lower_mark_eV": -5.3, "upper_mark_eV": -1.3}, "S 3p": {"electrons_per_atom": 4.4, "centre_eV": -3.2, "lower_mark_eV": -5.1, "upper_mark_eV": -1.3}}, "states_at_the_fermi_level_per_eV_per_atom": 0.46, "mean_states_per_eV_per_atom_in_ranges_from_the_fermi_level": {"−1.5 to 0 eV": 0.49, "−0.3 to 0 eV": 0.3, "0 to 0.3 eV": 0.52, "0 to 1.5 eV": 0.22}, "shares_at_the_fermi_level_percent": {"Ta 5d": 38, "Nb 4d": 37, "Se 4p": 12, "S 3p": 8, "the rest": 6}, "states_at_the_fermi_level_per_eV_per_atom_of_its_element": {"Ta 5d": 0.79, "Nb 4d": 1.53, "Se 4p": 0.13, "S 3p": 0.16}}, "structure": {"cell": {"a": 3.417, "c": 19.643}, "sites": [["Ta", "1a", 0, 0, 0], ["Ta", "1b", "1/3", "2/3", 0.3333], ["Nb", "1a", 0, 0, 0.6542], ["Se", "1a", 0, 0, 0.2477], ["Se", "1a", 0, 0, 0.4186], ["Se", "1b", "1/3", "2/3", 0.0856], ["Se", "1b", "1/3", "2/3", 0.9147], ["S", "1b", "1/3", "2/3", 0.576], ["S", "1b", "1/3", "2/3", 0.7322]], "relaxed_in": "r²SCAN+rVV10", "starting_structure": "a calculated one from the Alexandria database"}, "ground_state": {"method": "r²SCAN+rVV10", "program": "our DFT code", "energy_above_hull_meV_per_atom": 37, "magnetic_order": "ferromagnetic", "kind_of_order_is_decided_in_this_method": false}, "notes_on_the_results": {"notes": ["Part of Ta 5d lies far down, among the s bands, which pull its lower mark down to −8.8 eV, and can pull its centre too, which comes out at −3.03 eV, so neither is given as a value.", "Part of Nb 4d lies far down, among the s bands, which pull its lower mark down to −9.0 eV, and can pull its centre too, which comes out at −3.25 eV, so neither is given as a value.", "Within 1.5 eV of the Fermi level the density of states, per eV and atom and averaged over about 0.1 eV, is highest (1.02) at the lower end of that range. Within 1.5 eV of the Fermi level it is lowest (0.034) at the upper end of that range.", "The remaining notes are on the crystal's structure and ground state.", "The magnetic order is undecided, since the lowest states are too close to rank with confidence."]}, "run_times": {"this_property": ["Our DFT code, r²SCAN+rVV10 single point with density of states (9 atoms, 432 k-points, 1,936-point k-mesh for the density of states, spin-polarised): 77 s on 16 vCPUs (AMD EPYC)."]}}